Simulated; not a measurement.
{"formula": "TmZn", "space_group": "Pm-3m", "property": "the elastic constants, and the bulk, shear and Young's moduli", "method": {"name": "small strains, starting from the crystal as relaxed in LDA", "program": "our DFT code", "run_in": "LDA", "as_run": ["Our DFT code strained the relaxed crystal, in LDA."], "in_general": "The cell is strained slightly along each independent direction, its atoms are relaxed, and the elastic constants are read from the stresses, in the ground state's own method and magnetic order. The moduli are Hill's means for a dense polycrystal at 0 K. They say how a perfect crystal gives at first, and nothing of when it yields or breaks. Our DFT code, VASP or ABINIT gives the forces and stresses, and our own scripts fit the constants to them. Outside our DFT code they also relax the atoms, and they correct VASP's stress for its cutoff.", "caveats": ["Our PAW files hold the 4f electrons of Tm in the core, as those of a trivalent ion, so its 4f moments and levels are left out unless a method treats that shell by name."]}, "notes": ["Our DFT code strained the relaxed crystal, in LDA."], "structure": {"cell": {"a": 3.407}, "sites": [["Tm", "1a", 0, 0, 0], ["Zn", "1b", 0.5, 0.5, 0.5]], "relaxed_in": "LDA", "starting_structure": "a measured one from the Crystallography Open Database"}, "values": {"bulk_modulus_in_GPa": 78, "shear_modulus_in_GPa": 35, "Young's_modulus_in_GPa": 91}, "notes_on_the_results": {"notes": ["Elastic constants in GPa (atoms relaxed under strains of about 2%): C₁₁ = 105, C₁₂ = 64.6, C₄₄ = 50.2.", "A polycrystal, by Hill's mean: bulk modulus 78.0 GPa, shear modulus 34.8 GPa, Young's modulus 90.8 GPa, Poisson's ratio 0.31."]}, "run_times": {"this_calculation": ["Our DFT code, LDA relaxation in a fixed cell for the elastic constants, 2 runs (2 atoms, 24×24×24 k-mesh, 1 step): 11 to 19 s each on 16 vCPUs (Intel Xeon)."]}}